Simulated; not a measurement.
{"formula": "LaCeHgO2", "space_group": "I4mm", "property": "relaxed structure and formation energy", "method": {"name": "r²SCAN", "program": "our DFT code", "known_error": "On oxides and halides in our tests, it missed measured formation enthalpies by 0.07 eV per atom and volumes by 1% on average. Its competing phases and elements may have used any of our builds. Put on one zero, their energies agreed within 0.13 meV per atom in nine of ten, but about one magnetic run in fifty ended in another state."}, "notes": ["A learned potential took the relaxation's first steps, and DFT finished it. No distortion of lower symmetry was looked for, except any that an order of spins or orbitals brings, so the crystal may be unstable against one.", "The values with spin–orbit coupling rest on a further run, with no atom moved and the spins started along c. All the others leave it out. In our tests on six compounds, our DFT code and VASP differed by 0.01 eV per atom on average in the coupling's effect on the formation energy.", "The hull is built from a list of measured and predicted phases of these elements, in the same method. Most of those were relaxed by a learned potential and then loosely by DFT, which in a few left the potential's cell as it was.", "The states at the Fermi level are averaged over about 0.1 eV.", "Our list of phases has no other structure of this formula, so none was compared.", "r²SCAN leaves the 4f electron of trivalent Ce at the Fermi level, which can make an insulator a metal. A partly filled 4f shell has several states in r²SCAN, and a calculation can end in one that is up to 0.1 eV per atom above the lowest.", "Without a U, r²SCAN can turn an insulating oxide or halide with moments into a metal.", "r²SCAN can give a metal moments that are too large, or that the real one lacks, and can choose the wrong order.", "The moment on Ce is the spin alone, without the orbital moment, which opposes the spin and is usually larger."], "caution": "Some of these results are doubtful; see the notes after them.", "values": {"formation_energy_eV_per_atom": -2.653, "energy_above_hull_meV_per_atom": 0, "cohesive_energy_eV_per_atom": 5.46, "band_gap_eV": 0.0, "states_at_fermi_level_per_eV_per_atom": 0.47, "unenhanced_sommerfeld_coefficient_mJ_per_K2_per_mol_of_atoms": 1.1, "density_g_per_cm3": 7.8, "volume_Å3_per_atom": 21.78, "magnetic_order": "ferromagnetic", "kind_of_order_is_decided_in_this_method": false, "net_moment_μB_per_formula_unit": 1.29, "formation_energy_with_spin_orbit_eV_per_atom": -2.678, "band_gap_with_spin_orbit_eV": 0.0, "states_at_fermi_level_with_spin_orbit_per_eV_per_atom": 0.43, "dimensions_of_bonding": 3, "is_polar": true, "nearest_neighbours_Å": {"Ce–O": 2.33, "La–O": 2.4, "La–Hg": 3.54}, "neighbours": {"La": "4 O at 2.40 Å, 4 Hg at 3.54 Å and 4 Ce at 3.73 Å", "Ce": "4 O at 2.33 Å, 4 Hg at 3.58 Å and 4 La at 3.73 Å", "Hg": "4 La at 3.54 Å and 4 Ce at 3.58 Å", "O": "2 Ce at 2.33 Å and 2 La at 2.40 Å"}, "lowest_mixture_of_other_formulas": [{"formula": "Ce2HgO2", "space_group": "I4/mmm", "share_of_atoms": 0.5, "formation_energy_eV_per_atom": -2.624, "structure_is_from": "Alexandria"}, {"formula": "La2HgO2", "space_group": "I4/mmm", "share_of_atoms": 0.5, "formation_energy_eV_per_atom": -2.667, "structure_is_from": "Alexandria"}], "energy_above_that_mixture_meV_per_atom": -7}, "structure": {"cell": {"a": 4.118, "c": 12.841}, "sites": [["La", "2a", 0, 0, 0], ["Ce", "2a", 0, 0, 0.3182], ["Hg", "2a", 0, 0, 0.6564], ["O", "4b", 0, 0.5, 0.4038]], "relaxed_in": "r²SCAN", "before_relaxation": {"source": "a calculated one from the Alexandria database", "space_group": "I4mm", "cell": {"a": 4.095, "c": 13.027}, "sites": [["La", "2a", 0, 0, 0], ["Ce", "2a", 0, 0, 0.32], ["Hg", "2a", 0, 0, 0.6618], ["O", "4b", 0, 0.5, 0.4042]]}}, "notes_on_the_results": {"notes": ["Through its 4 O, La shares edges with 4 Ce, and corners with 4 La (La–O–La 118°). Through its 4 O, Ce shares edges with 4 La, and corners with 4 Ce (Ce–O–Ce 124°). That count leaves out Hg.", "The formation energy is relative to double hcp La, fcc Ce, solid Hg and O₂ molecules.", "The magnetic order is undecided, since the states that were compared may fill their orbitals differently."]}, "run_times": {"relaxation_and_ground_state": ["The learned potential PET-MAD, first guess at the structure, which DFT may not use (5 atoms): 13 s on 4 vCPUs (AMD EPYC).", "Our DFT code, r²SCAN single point, 2 runs (5 atoms): 7 s (288 k-points, light settings) and 21 s (100 k-points, spin-polarised) on 4 vCPUs (Intel Xeon).", "Our DFT code, r²SCAN single point (10 atoms, 144 k-points, spin-polarised, light settings): 7 s on 16 vCPUs (AMD EPYC).", "Our DFT code, r²SCAN relaxation (5 atoms, 400 k-points, spin-polarised, 5 steps): 1.8 min on 4 vCPUs (Intel Xeon).", "Our DFT code, r²SCAN relaxation, 2 runs (10 atoms, 243 k-points, spin-polarised): 72 s (5 steps) and 3.1 min (6 steps) on 16 vCPUs (Intel Xeon).", "Our DFT code, r²SCAN single point, 4 runs (spin-polarised): from 38 s (5 atoms, 288 k-points, light settings) to 1.8 min (5 atoms, 800 k-points) on 4 vCPUs (Intel Xeon), summing to 4.8 min.", "Our DFT code, r²SCAN single point, 3 runs (10 atoms, 392 k-points, spin-polarised): 25 s to 2.1 min each on 16 vCPUs, summing to 4.6 min.", "Our DFT code, r²SCAN single point with band energies (5 atoms, 800 k-points, bands at 184 k-points, spin-polarised): 19 s on 16 vCPUs (AMD EPYC).", "Our DFT code, r²SCAN single point with density of states (5 atoms, 147 k-points, 1,176-point k-mesh for the density of states, spin-polarised): 63 s on 4 vCPUs (Intel Xeon).", "Our DFT code, r²SCAN+SOC single point with density of states (5 atoms, 147 k-points, 1,176-point k-mesh for the density of states): 3.4 min on 16 vCPUs (Intel Xeon).", "Together these used 4.0 vCPU-hours."]}}